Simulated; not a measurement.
{"material": "amorphous SiO₂/largely crystalline HfO₂ with an oxide layer of 75% Be and 25% Ta", "family": "dipole layers between amorphous silica and largely crystalline hafnia", "design": {"dopant": "Be", "codopant": "Ta", "share": 25}, "added_cations_1e14_per_cm2": {"Be": 5.44, "Ta": 1.81}, "method": "Learned potentials made this structure. NEP89 quenched the two films, and PET-MAD relaxed them, and then, with every mass set to 25 u, melted the middle of the stack at 5000 K, held it at 3200 K for 4.5 ps, cooled it to 1400 K in 9 ps and then to 100 K, and relaxed it. r²SCAN at 500 eV (PAW, Γ point, dipole correction) then relaxed it for up to 12 steps, towards 0.12 eV/Å. Atoms tagged 0 stayed where the potentials put them, and those tagged 2 moved as one body. The undoped stacks' and crystalline oxides' values were calculated beforehand in the DFT code, with the same PAW files. A threshold shift is the vacuum step of a blank, which is the same stack with a layer of HfO₂, less this stack's.", "check_against_measurements": "This method missed its check: for six elements, differences between mean shifts were 0.32 V off, where 0.25 was allowed and predicting no change gives 0.44. That supports a large change's direction, and not its size. The other quantities are unchecked. No measured shift was compared for Be.", "limits": "There is no silicon channel, gate metal or fixed charge, and the layer was put at the interface by hand. The potentials have no explicit long-range electrostatics. PET-MAD's energies favour large dipoles more than r²SCAN's do, so it probably exaggerates differences between layers. The slab's free faces can set its gap. The melt's height is fixed by an assumed volume for each oxide, which the added thickness mostly repeats.", "note": "This is one small glass. Its step scatters from glass to glass by 0.6 to 1.2 V, depending on the layer, so only the mean of many is a prediction. A state's shares are as the DFT code divides it among the atoms, and another division would give other shares.", "zero_of_the_shifts": "The blank only adds HfO₂ to HfO₂, which should shift nothing, yet its vacuum step lies 0.26 ± 0.05 V from that of the stack with no layer, for an unknown cause. So the zero of these shifts is unsure by about that much, and those from the blank were mostly more negative than the measured ones.", "threshold_shift_of_all_cells_V": {"mean": 0.172, "standard_error": 0.075, "cells": 128, "mean_from_the_stack_with_no_layer": 0.437}, "r2SCAN": {"vacuum_step_hafnia_less_silica_eV": -0.962, "slab_gap_eV": 4.168, "highest_filled_state_shares": {"O": 0.95, "Si": 0.0, "Hf": 0.04, "Ta": 0.0, "Be": 0.01}, "lowest_empty_state_shares": {"O": 0.38, "Si": 0.0, "Hf": 0.08, "Ta": 0.52, "Be": 0.02}, "threshold_shift_V": -0.893, "largest_force_left_eV_per_angstrom": 0.063, "dopants": {"Be": {"effective_coordination_number": 3.41, "oxygen_bond_angstrom": 1.593, "share_of_its_oxygens_on_Si": 0.28, "share_of_its_oxygens_on_Hf": 0.61}, "Ta": {"effective_coordination_number": 3.97, "oxygen_bond_angstrom": 1.856, "share_of_its_oxygens_on_Si": 0.12, "share_of_its_oxygens_on_Hf": 0.5}}, "Si_O_Si_bridges": 46, "oxygens_on_one_Si": 5, "O_O_bonds": 0}, "structure_from_the_learned_potentials": {"cell_angstrom": [10.5, 10.5, 28.0], "elements": "O O O O O O O O O O Si O O Si O Si O Si Si Si O O Si O Si Si O O O O O O O O O Si Si Si Si O O O O Si Si Si Si O O O O O O Si O Si Si Si O Si Si O O O Si O O O O O O O Hf O O Hf O O O Hf Hf O Hf O Hf Hf Hf Hf O Hf O O Hf O O O Hf Hf Hf O O O O O O O O O O O O Hf Hf O Hf Hf O O O Hf O O Hf O O O O O Hf O O O O O O Hf O O Hf O O O O Hf O O Ta O O O Be Be O O Ta Be Be O Be O O O Be", "tags": "0000001010011001100101110011100000010111111100110101001010111010101111111112112222111122112121221122222111122212112212111111212121221221221122221111111111111111111", "positions_angstrom": [[5.554, 1.892, 6.271], [6.562, 4.452, 5.763], [10.26, 9.547, 7.709], [0.335, 1.472, 8.828], [4.855, 10.169, 7.636], [3.696, 0.195, 5.295], [9.167, 7.481, 12.693], [0.95, 10.071, 5.382], [3.13, 8.138, 13.524], [6.982, 8.707, 7.737], [5.445, 3.518, 6.566], [2.832, 8.44, 10.305], [7.153, 1.22, 11.178], [2.313, 3.588, 6.199], [0.058, 5.784, 7.974], [3.63, 7.141, 9.769], [3.119, 4.349, 13.861], [0.138, 5.9, 6.36], [1.889, 1.726, 8.431], [7.87, 7.42, 13.659], [4.656, 7.613, 8.541], [2.51, 6.091, 9.189], [1.536, 4.622, 13.707], [7.816, 3.318, 9.444], [2.177, 0.62, 5.755], [10.296, 10.442, 9.037], [9.609, 5.187, 11.903], [4.711, 0.984, 10.368], [9.478, 2.515, 11.225], [8.821, 9.131, 5.678], [3.919, 3.954, 6.108], [5.776, 3.847, 8.156], [0.394, 7.495, 6.01], [2.238, 0.575, 7.364], [6.264, 9.827, 5.495], [5.934, 0.16, 10.984], [7.304, 8.705, 6.123], [3.358, 1.341, 11.154], [0.909, 5.729, 9.379], [1.226, 6.098, 12.976], [8.785, 0.531, 9.466], [6.633, 5.527, 10.313], [6.647, 6.708, 12.779], [4.406, 3.484, 13.328], [7.601, 5.665, 6.206], [6.919, 4.729, 8.959], [8.313, 1.941, 10.221], [7.444, 8.962, 14.005], [7.612, 5.646, 7.828], [4.472, 6.587, 11.051], [9.173, 5.46, 5.759], [2.616, 10.489, 11.816], [2.057, 3.175, 7.747], [10.387, 9.056, 6.166], [0.577, 9.753, 10.234], [5.102, 0.3, 6.152], [5.787, 5.844, 11.685], [5.566, 8.991, 8.502], [0.736, 4.278, 10.116], [1.723, 9.194, 11.214], [10.378, 3.84, 11.448], [7.103, 7.134, 5.669], [8.161, 2.813, 15.209], [1.957, 2.213, 5.333], [10.407, 6.692, 12.001], [1.336, 4.87, 5.849], [6.082, 9.401, 9.98], [0.952, 8.333, 12.352], [3.728, 2.358, 12.338], [0.296, 6.844, 10.402], [2.513, 1.868, 9.908], [5.414, 10.064, 12.403], [4.769, 2.99, 17.457], [1.35, 4.436, 18.798], [6.379, 6.84, 17.069], [1.244, 7.222, 21.172], [8.205, 4.362, 18.896], [5.046, 9.032, 15.258], [8.244, 5.856, 22.648], [9.994, 4.557, 22.277], [4.747, 1.973, 21.175], [4.747, 5.854, 22.645], [10.019, 5.331, 18.642], [8.215, 1.636, 19.047], [1.473, 3.093, 17.235], [8.311, 7.796, 17.018], [6.492, 9.806, 22.274], [6.497, 4.56, 22.275], [6.814, 0.629, 14.616], [6.553, 0.204, 18.549], [6.493, 8.333, 20.883], [8.317, 6.85, 18.862], [1.244, 1.971, 21.177], [1.276, 6.947, 18.973], [1.243, 8.662, 22.698], [8.242, 0.604, 22.652], [4.87, 8.131, 17.175], [9.863, 0.029, 18.618], [9.992, 9.808, 22.276], [2.995, 3.083, 20.891], [9.995, 3.083, 20.889], [8.241, 8.663, 22.695], [4.748, 3.413, 22.702], [3.144, 1.681, 16.965], [10.16, 6.446, 16.969], [4.736, 4.415, 18.932], [3.136, 4.239, 17.016], [4.741, 0.604, 22.647], [9.994, 8.333, 20.885], [2.994, 8.334, 20.885], [1.047, 1.793, 15.568], [8.244, 7.221, 21.17], [3.048, 5.666, 18.576], [8.181, 9.564, 18.966], [4.743, 7.222, 21.171], [2.996, 4.557, 22.278], [1.244, 1.707, 18.799], [1.245, 5.852, 22.646], [3.15, 0.5, 14.462], [6.469, 5.532, 18.618], [4.777, 6.971, 19.042], [4.709, 9.685, 18.436], [1.252, 8.182, 17.213], [1.204, 9.617, 18.878], [8.245, 3.414, 22.702], [2.41, 9.83, 16.713], [9.992, 5.804, 20.69], [9.367, 0.44, 13.863], [8.244, 1.971, 21.177], [9.247, 1.02, 16.832], [1.244, 3.411, 22.705], [2.987, 0.555, 20.691], [6.449, 4.127, 17.096], [2.994, 5.806, 20.691], [9.99, 0.555, 20.692], [2.876, 0.314, 18.546], [4.744, 8.662, 22.698], [6.492, 0.556, 20.691], [8.066, 2.919, 17.447], [4.682, 1.689, 19.054], [1.241, 0.603, 22.65], [6.496, 5.805, 20.688], [6.497, 3.084, 20.888], [2.993, 9.809, 22.276], [8.269, 6.898, 15.143], [5.317, 4.469, 12.394], [4.099, 9.644, 13.734], [0.838, 4.746, 15.163], [9.915, 9.062, 17.091], [0.856, 3.482, 12.74], [6.534, 9.702, 15.282], [2.456, 0.708, 15.808], [6.387, 1.628, 17.092], [3.125, 7.128, 17.087], [9.688, 1.662, 15.16], [6.606, 2.118, 14.895], [0.346, 6.179, 15.573], [6.89, 9.351, 16.817], [1.654, 7.64, 13.715], [9.987, 3.614, 17.239], [5.289, 2.896, 14.554], [1.052, 7.509, 15.192], [7.913, 10.408, 13.824]]}, "structure_after_r2SCAN": {"cell_angstrom": [10.5, 10.5, 28.0], "elements": "O O O O O O O O O O Si O O Si O Si O Si Si Si O O Si O Si Si O O O O O O O O O Si Si Si Si O O O O Si Si Si Si O O O O O O Si O Si Si Si O Si Si O O O Si O O O O O O O Hf O O Hf O O O Hf Hf O Hf O Hf Hf Hf Hf O Hf O O Hf O O O Hf Hf Hf O O O O O O O O O O O O Hf Hf O Hf Hf O O O Hf O O Hf O O O O O Hf O O O O O O Hf O O Hf O O O O Hf O O Ta O O O Be Be O O Ta Be Be O Be O O O Be", "tags": "0000001010011001100101110011100000010111111100110101001010111010101111111112112222111122112121221122222111122212112212111111212121221221221122221111111111111111111", "positions_angstrom": [[5.554, 1.892, 6.271], [6.562, 4.452, 5.763], [10.26, 9.547, 7.709], [0.335, 1.472, 8.828], [4.855, 10.169, 7.636], [3.696, 0.195, 5.295], [9.1, 7.564, 12.462], [0.95, 10.071, 5.382], [3.103, 8.172, 13.357], [6.982, 8.707, 7.737], [5.445, 3.518, 6.566], [2.837, 8.432, 10.247], [7.152, 1.252, 11.131], [2.313, 3.588, 6.199], [0.058, 5.784, 7.974], [3.624, 7.12, 9.736], [3.056, 4.401, 13.711], [0.138, 5.9, 6.36], [1.889, 1.726, 8.431], [7.847, 7.536, 13.484], [4.656, 7.613, 8.541], [2.52, 6.069, 9.144], [1.483, 4.69, 13.607], [7.834, 3.329, 9.402], [2.177, 0.62, 5.755], [10.296, 10.442, 9.037], [9.548, 5.229, 11.802], [4.729, 1.041, 10.248], [9.464, 2.533, 11.185], [8.821, 9.131, 5.678], [3.919, 3.954, 6.108], [5.776, 3.847, 8.156], [0.394, 7.495, 6.01], [2.238, 0.575, 7.364], [6.264, 9.827, 5.495], [5.932, 0.212, 10.902], [7.304, 8.705, 6.123], [3.4, 1.378, 11.086], [0.926, 5.728, 9.348], [1.178, 6.13, 12.832], [8.785, 0.534, 9.445], [6.618, 5.515, 10.305], [6.597, 6.784, 12.695], [4.37, 3.527, 13.296], [7.601, 5.665, 6.206], [6.919, 4.729, 8.959], [8.316, 1.953, 10.176], [7.418, 9.082, 13.773], [7.612, 5.646, 7.828], [4.429, 6.542, 11.021], [9.173, 5.46, 5.759], [2.67, 10.497, 11.718], [2.057, 3.175, 7.747], [10.387, 9.056, 6.166], [0.605, 9.773, 10.2], [5.102, 0.3, 6.152], [5.764, 5.852, 11.661], [5.566, 8.991, 8.502], [0.748, 4.29, 10.107], [1.748, 9.202, 11.153], [10.328, 3.876, 11.397], [7.103, 7.134, 5.669], [8.143, 2.976, 14.939], [1.957, 2.213, 5.333], [10.358, 6.736, 11.881], [1.336, 4.87, 5.849], [6.099, 9.419, 9.958], [0.919, 8.379, 12.262], [3.785, 2.388, 12.266], [0.297, 6.875, 10.31], [2.497, 1.915, 9.902], [5.375, 10.129, 12.292], [4.734, 3.207, 17.061], [1.338, 4.626, 18.493], [6.366, 7.05, 16.792], [1.213, 7.415, 20.85], [8.162, 4.552, 18.61], [5.008, 9.157, 15.026], [8.213, 6.049, 22.326], [9.963, 4.75, 21.954], [4.716, 2.166, 20.853], [4.716, 6.046, 22.322], [9.983, 5.492, 18.37], [8.154, 1.831, 18.712], [1.44, 3.306, 16.92], [8.288, 8.024, 16.803], [6.461, 9.999, 21.952], [6.466, 4.753, 21.953], [6.756, 0.747, 14.348], [6.528, 0.42, 18.21], [6.462, 8.526, 20.56], [8.279, 7.05, 18.607], [1.212, 2.164, 20.854], [1.254, 7.138, 18.682], [1.212, 8.855, 22.375], [8.211, 0.797, 22.329], [4.84, 8.311, 16.93], [9.852, 0.236, 18.299], [9.961, 10.0, 21.953], [2.964, 3.276, 20.568], [9.963, 3.276, 20.566], [8.21, 8.856, 22.372], [4.717, 3.606, 22.379], [3.09, 1.882, 16.669], [10.093, 6.649, 16.751], [4.7, 4.615, 18.576], [3.102, 4.449, 16.682], [4.71, 0.797, 22.325], [9.963, 8.526, 20.563], [2.963, 8.527, 20.563], [1.015, 1.969, 15.281], [8.213, 7.414, 20.847], [3.019, 5.848, 18.259], [8.157, 9.764, 18.634], [4.712, 7.414, 20.848], [2.964, 4.75, 21.955], [1.189, 1.897, 18.49], [1.214, 6.045, 22.323], [3.104, 0.632, 14.239], [6.439, 5.712, 18.308], [4.745, 7.161, 18.741], [4.676, 9.897, 18.14], [1.223, 8.372, 16.958], [1.183, 9.811, 18.608], [8.214, 3.607, 22.379], [2.345, 10.031, 16.434], [9.96, 5.997, 20.367], [9.329, 0.541, 13.604], [8.213, 2.164, 20.854], [9.244, 1.229, 16.516], [1.212, 3.604, 22.382], [2.956, 0.748, 20.368], [6.444, 4.328, 16.785], [2.963, 5.999, 20.368], [9.959, 0.748, 20.369], [2.843, 0.518, 18.239], [4.713, 8.854, 22.376], [6.46, 0.748, 20.368], [8.069, 3.134, 17.132], [4.712, 1.903, 18.693], [1.21, 0.796, 22.327], [6.465, 5.998, 20.365], [6.466, 3.277, 20.565], [2.962, 10.002, 21.953], [8.303, 7.043, 14.949], [5.347, 4.488, 12.418], [4.0, 9.73, 13.541], [0.811, 4.883, 15.062], [9.903, 9.27, 16.794], [0.738, 3.513, 12.735], [6.489, 9.826, 15.001], [2.372, 0.909, 15.545], [6.379, 1.818, 16.66], [3.097, 7.327, 16.796], [9.661, 1.845, 14.814], [6.495, 2.117, 14.96], [0.263, 6.336, 15.387], [6.857, 9.564, 16.537], [1.631, 7.704, 13.558], [9.956, 3.82, 16.994], [5.139, 2.977, 14.621], [0.996, 7.627, 14.978], [7.867, 10.54, 13.579]]}, "run_times": ["melt and quench of 2 cells with the learned potential PET-MAD, 64 runs (163 atoms): 3,108 to 7,064 s each on 4 vCPUs (AMD EPYC).", "r²SCAN relaxation, 128 runs (163 atoms): 104 to 1,560 s each on 16 vCPUs (AMD EPYC, Intel Xeon).", "HSE06 single point, 4 runs (163 atoms): 369 to 661 s each on 16 vCPUs (AMD EPYC, Intel Xeon)."]}